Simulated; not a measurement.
{"formula": "Li2PaBr6", "space_group": "P-31c", "property": "magnetic ground state among collinear orders", "method": {"name": "r²SCAN+rVV10", "program": "dft", "known_error": "On compounds of Ce, Yb and the actinides in our tests, it told rightly whether a magnet has a net moment or is an antiferromagnet in 29 of 41, and gave moments to 30 of 43 that have no magnetic order. Its competing phases and elements may have used any of our builds. Put on one zero, their energies agreed within 0.13 meV per atom in nine of ten, but about one magnetic run in fifty ended in another state."}, "notes": ["The moments are spins alone, and a site's is that within a sphere whose radius is about 0.4 of its atom's shortest bond.", "The values with spin–orbit coupling rest on a further run, with no atom moved and the spins started along c. All the others leave it out.", "Few compounds of Pa have been made, so a missing competing phase is likelier than usual.", "A partly filled 5f shell has several states in r²SCAN, and a calculation can end in one that is up to 0.1 eV per atom above the lowest, with another gap and another ranking of the magnetic orders.", "The moments on protactinium are the spins alone, without the orbital moment, which opposes the spin and is usually as large or larger. The real moments on protactinium, and their order, may be quite different, or they may vanish.", "r²SCAN puts the filled 5f levels of protactinium too high and the empty ones too low, so the real gap may be much wider than r²SCAN's, as it was by 1.5 to 2 eV in our tests of three dioxides.", "With spin–orbit coupling a gap in r²SCAN+rVV10 is usually too narrow, so it needn't be nearer the real one than the gap without."], "caution": "Some of these results are doubtful; see the notes after them.", "values": {"magnetic_order": "ferromagnetic", "kind_of_order_is_decided_in_this_method": false, "net_moment_μB_per_formula_unit": 1.0, "magnetisation_T": 0.045, "site_moments_μB": {"Pa": 0.97}, "with_spin_orbit": {"sizes_of_spin_moments_μB": {"Pa": 0.9}, "net_spin_moment_μB_per_formula_unit": 0.93}, "without_it_on_the_same_k_points": {"sizes_of_spin_moments_μB": {"Pa": 0.97}, "net_spin_moment_μB_per_formula_unit": 1.0}, "list_of_orders": [{"order": "parallel spins", "energy_meV_per_magnetic_atom": 0}, {"order": "spins opposed in none of the Pa–Pa pairs at 6.87 Å and half at 7.46 Å", "energy_meV_per_magnetic_atom": 0.0}, {"order": "spins opposed in none of the Pa–Pa pairs at 6.87 Å and all at 7.46 Å", "energy_meV_per_magnetic_atom": 0.0}, {"order": "spins opposed in 2/3 of the Pa–Pa pairs at 6.87 Å and 1/3 at 7.46 Å", "energy_meV_per_magnetic_atom": 0.2}]}, "structure": {"cell": {"a": 6.871, "c": 12.63}, "sites": [["Li", "2a", 0, 0, 0.25], ["Li", "2c", "1/3", "2/3", 0.25], ["Pa", "2d", "2/3", "1/3", 0.25], ["Br", "12i", 0.0063, 0.3333, 0.1268]], "relaxed_in": "r²SCAN+rVV10", "starting_structure": "a guess, made by putting other elements into another crystal's structure, and relaxing or resizing it with learned potentials"}, "ground_state": {"method": "r²SCAN+rVV10", "program": "dft", "energy_above_hull_meV_per_atom": 0}, "notes_on_the_results": {"notes": ["By their coarse meshes of k-points, the list's energies can be several meV off.", "The lowest orders that were compared lie within 1 meV per magnetic atom of each other, so in this method the crystal would order only below about 10 K, if at all, unless other pairs of spins couple more strongly.", "The magnetic order is undecided, since the lowest states are too close to rank with confidence. One of them has opposed spins and no net moment, and the values are for another.", "This is the lowest state found from seven collinear starts. The list's distances and energies, per Pa, are from rougher runs with fewer k-points, on the structure relaxed from parallel spins. The list leaves out further states, from +0.2 up."]}}